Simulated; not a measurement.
{"formula": "K3Y2SbTe6", "space_group": "C2/m", "property": "band gap", "method": {"name": "HSE06, without phonons or spin–orbit coupling, but for the values that name the coupling", "program": "dft", "known_error": "In our tests on 150 semiconductors to which it gave 1 to 4 eV, HSE06 missed the measured gap by 0.3 eV on average, and was up to about 1 eV too narrow in ionic ones."}, "notes": ["HSE06's band edges were sought on its k-mesh, at points where the ground state's bands lie at or near their edges, and where its own levels pointed to a narrower gap. So a place that symmetry doesn't fix is usually taken from those bands, and is only rough.", "The change that spin–orbit coupling makes to the gap is from HSE06 made self-consistent with it.", "In our tests on 16 gaps under 4 eV, HSE06 with the coupling was 0.2 eV narrower than measured on average, and it can be 1 eV narrower in an ionic crystal.", "Coordinates of k are in the reciprocal axes of the conventional cell."], "values": {"band_gap_eV": 2.46, "gap_type": "indirect", "valence_top_at": "near k = (0.22, 0, 0)", "conduction_bottom_at": "zone-boundary point k = (0, 1, 0)", "least_direct_gap_eV": 2.57, "least_direct_gap_at": "near k = (0.01, 0.51, 0.01)", "band_gap_with_spin_orbit_eV": 2.31, "least_direct_gap_with_spin_orbit_eV": 2.38}, "structure": {"cell": {"a": 7.752, "b": 13.426, "c": 8.488, "beta": 107.72}, "sites": [["K", "2a", 0, 0, 0], ["K", "4g", 0, 0.3336, 0], ["Y", "4h", 0, 0.1667, 0.5], ["Sb", "2d", 0, 0.5, 0.5], ["Te", "4i", 0.2383, 0, 0.7099], ["Te", "8j", 0.2359, 0.3341, 0.7101]], "relaxed_in": "r²SCAN+rVV10", "starting_structure": "a calculated one from the Alexandria database"}, "ground_state": {"method": "r²SCAN+rVV10", "program": "dft", "energy_above_hull_meV_per_atom": 1, "band_gap_eV": 2.11, "band_gap_with_spin_orbit_eV": 1.97, "magnetic_order": "none"}, "run_times": {"this_property": ["HSE06 single point with band energies, 2 runs (12 atoms): 11 s (12 k-points, bands at 4 k-points) and 50 s (3×3×3 k-mesh, bands at 9 k-points) on 16 vCPUs.", "HSE06+SOC single point with band energies (12 atoms, 12 k-points, bands at 4 k-points): 3.0 min on 32 vCPUs (Intel Xeon).", "Together these used 1.9 vCPU-hours."]}}